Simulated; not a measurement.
{"material": "amorphous Si₅₂Al₄₈ oxynitride with 16% N", "family": "silicate glasses and oxynitrides", "design": {"base": "Si", "second": "Al", "second_percent": 48, "third": null, "third_percent": 0, "fourth": null, "fourth_percent": 0, "nitrogen": 16}, "nominal_atomic_percent": {"Al": 18.25, "N": 9.92, "O": 52.06, "Si": 19.77}, "method": "One cell of this glass, which learned potentials quenched from the melt and DFT then relaxed. One cell's values scatter about the glass's. Springs kept the hot anions from pairing. So fast a quench leaves more disorder than a real glass has, and the composition may really crystallise or unmix. VASP then calculated the cells in r²SCAN+rVV10 at one k-point, without spin. A cell counts as relaxed if no force is over 0.15 eV/Å. A learned potential proposes how the ions follow a strain or a field, and directions in which it slides are pinned. That can leave one cell's modulus a fifth too high. The moduli are Voigt's averages, an upper bound. Neighbours are counted within 1.32 times the cation's usual distance to its three nearest anions, and their means are over the cations. The mean bond length averages each kind of bond's median. The formation energy is from the elements' crystals and molecules, whose runs had their own cutoff and k-meshes, with no correction. The electrons' responses are plain r²SCAN's. The spectrum is of independent electrons on a finer mesh, with the empty bands raised by HSE06's shift. Tauc's line is fitted where α is 30,000 to 200,000 per cm, and no gap is given where it ends well below the cells' lowest transitions. The index is at 633 nm, from ε∞ in a finite field, with that spectrum's dispersion.", "check_against_measurements": {"summary": "Against measurements on dense films and bulk glasses of oxides and oxynitrides, this method's mean error, and its root-mean-square error in a change, were: density 1% low and 5% (45 cases); Young's modulus 18% low and 21% (29 cases); index 1% high and 3% (34 cases); dielectric constant κ 3% low and 37% (76 cases); Tauc gap 13% low and 23% (31 cases, and 1 with no value). Over amorphous materials of all sorts, they were 1% high and 2% for 50 bond lengths, and 1% high and 13% for 53 coordination numbers. No formation energy or thermal conductivity was compared.", "properties": {"density": {"bar": "met", "least_change_taken_as_resolved": "12%"}, "Young's modulus": {"bar": "missed, with an error in a change of 21% (23% among films), against a bar of 11% and 64% for predicting no change", "least_change_taken_as_resolved": "26%"}, "refractive index": {"bar": "missed, with an error in a change of 4.1% among films, against a bar of 3.5% and 19% for predicting no change", "least_change_taken_as_resolved": "7%"}, "dielectric constant κ": {"bar": "missed, with an error in a change of 37% (45% among films), against a bar of 15% and 90% for predicting no change", "least_change_taken_as_resolved": "45%"}, "Tauc gap": {"bar": "missed, with an error in a change of 23%, against a bar of 9% and 39% for predicting no change", "least_change_taken_as_resolved": "26%"}, "mean bond length": {"bar": "missed, with an error in a change of 2.7% among films, against a bar of 2% and 22% for predicting no change", "least_change_taken_as_resolved": "4%"}, "mean coordination number": {"bar": "missed, with an error in a change of 13% (15% among films), against a bar of 10% and 69% for predicting no change", "least_change_taken_as_resolved": "17%"}}}, "atoms_in_the_cell": {"Al": 20, "N": 10, "O": 55, "Si": 20}, "density_g_per_cm3": 2.797, "youngs_modulus_gpa": 128.758, "mean_coordination": 4.225, "mean_bond_length_angstrom": 1.747, "formation_energy_ev_per_atom": -2.713, "static_dielectric_constant": 6.712, "refractive_index": 1.654, "tauc_gap_ev": 5.776, "bulk_modulus_gpa": 94.235, "shear_modulus_gpa": 50.602, "electronic_dielectric_constant": 2.691, "hse06_gap_between_levels_at_gamma_ev": 4.29, "failures": [], "structure_from_the_learned_potential": {"cubic_cell_side_angstrom": 10.818, "positions_angstrom": {"Al": [[8.144, 5.689, 10.588], [10.658, 6.942, 0.114], [3.854, 9.008, 2.652], [10.784, 8.433, 6.933], [0.772, 0.78, 4.503], [6.729, 5.027, 7.621], [10.661, 4.4, 1.248], [3.173, 1.267, 2.307], [2.458, 3.478, 0.126], [9.771, 6.082, 8.111], [2.982, 9.715, 5.885], [8.278, 6.617, 5.212], [3.908, 9.255, 8.558], [2.68, 6.372, 1.757], [5.877, 7.183, 2.947], [3.686, 0.23, 10.784], [10.62, 2.786, 9.112], [3.746, 6.058, 9.406], [8.307, 8.671, 7.246], [5.631, 7.762, 6.081]], "N": [[0.685, 6.31, 7.337], [10.706, 10.255, 7.443], [9.95, 10.815, 4.912], [10.741, 8.64, 3.314], [9.256, 8.156, 5.649], [3.15, 4.351, 9.474], [2.189, 8.506, 1.735], [8.332, 9.316, 3.051], [7.947, 10.394, 6.919], [4.8, 2.443, 2.371]], "O": [[0.632, 3.458, 10.732], [9.314, 7.573, 1.025], [6.618, 7.4, 4.622], [4.391, 8.829, 6.714], [3.075, 4.548, 1.705], [2.909, 9.58, 10.151], [5.477, 5.98, 8.764], [7.232, 1.595, 5.258], [0.265, 4.847, 5.246], [6.44, 2.069, 8.854], [5.755, 8.94, 2.499], [10.344, 4.163, 7.895], [0.473, 2.369, 4.957], [5.582, 5.945, 6.227], [1.948, 3.749, 7.048], [7.398, 4.435, 9.485], [8.563, 5.719, 3.769], [6.303, 10.124, 4.71], [3.062, 7.29, 8.296], [5.081, 8.398, 9.556], [6.673, 5.945, 2.009], [5.406, 0.581, 6.884], [1.878, 0.391, 5.852], [1.682, 8.395, 6.259], [4.095, 7.074, 2.736], [4.387, 4.019, 6.947], [1.526, 0.197, 2.932], [10.6, 9.881, 1.199], [1.002, 1.64, 8.436], [0.845, 5.917, 1.223], [0.919, 7.955, 10.093], [3.746, 2.022, 8.276], [3.031, 6.128, 5.896], [6.717, 7.955, 7.555], [6.833, 0.705, 2.436], [8.834, 4.833, 1.203], [6.894, 2.485, 0.506], [7.141, 3.58, 6.83], [9.778, 5.827, 9.878], [8.257, 5.92, 6.975], [3.459, 9.505, 4.247], [2.529, 2.575, 3.308], [2.674, 10.262, 7.779], [7.267, 3.456, 2.839], [10.618, 3.729, 2.799], [9.568, 7.902, 8.198], [4.806, 0.092, 9.412], [2.876, 1.755, 0.47], [3.219, 6.9, 0.079], [9.262, 1.86, 6.906], [9.039, 2.394, 9.728], [3.923, 10.596, 1.661], [4.241, 4.537, 4.229], [7.402, 7.152, 10.049], [8.956, 3.491, 4.88]], "Si": [[8.162, 2.698, 6.004], [3.743, 3.588, 2.978], [6.209, 7.438, 9.075], [10.494, 3.587, 4.375], [7.839, 4.944, 2.571], [9.489, 0.268, 6.56], [1.316, 0.341, 7.502], [9.544, 9.285, 4.357], [6.809, 10.065, 3.138], [0.966, 9.565, 2.347], [5.169, 1.254, 8.335], [6.721, 0.251, 5.972], [3.237, 3.522, 8.008], [7.5, 2.788, 9.857], [2.17, 7.0, 6.962], [2.259, 8.304, 0.046], [0.657, 4.67, 6.798], [4.271, 5.089, 5.744], [9.564, 8.826, 1.979], [6.431, 2.265, 2.067]]}}, "structure_relaxed_by_dft": {"cubic_cell_side_angstrom": 10.8, "positions_angstrom": {"Al": [[8.121, 5.674, 10.575], [10.631, 6.929, 0.105], [3.851, 8.986, 2.648], [10.768, 8.408, 6.93], [0.789, 0.802, 4.496], [6.713, 5.03, 7.599], [10.641, 4.382, 1.24], [3.166, 1.256, 2.311], [2.456, 3.459, 0.129], [9.745, 6.077, 8.098], [2.985, 9.705, 5.882], [8.269, 6.61, 5.2], [3.897, 9.225, 8.544], [2.667, 6.353, 1.76], [5.865, 7.161, 2.933], [3.69, 0.222, 10.77], [10.599, 2.786, 9.1], [3.75, 6.046, 9.396], [8.294, 8.66, 7.246], [5.627, 7.756, 6.06]], "N": [[0.676, 6.319, 7.315], [10.69, 10.236, 7.436], [9.954, 0.005, 4.904], [10.725, 8.616, 3.308], [9.247, 8.148, 5.646], [3.149, 4.34, 9.465], [2.185, 8.482, 1.735], [8.325, 9.308, 3.052], [7.934, 10.378, 6.902], [4.783, 2.426, 2.38]], "O": [[0.63, 3.449, 10.707], [9.29, 7.561, 1.019], [6.608, 7.385, 4.599], [4.386, 8.811, 6.708], [3.061, 4.53, 1.705], [2.906, 9.56, 10.138], [5.468, 5.974, 8.741], [7.223, 1.593, 5.236], [0.268, 4.868, 5.222], [6.43, 2.057, 8.829], [5.747, 8.913, 2.482], [10.328, 4.164, 7.882], [0.475, 2.384, 4.975], [5.584, 5.941, 6.213], [1.955, 3.767, 7.025], [7.372, 4.43, 9.467], [8.553, 5.715, 3.754], [6.291, 10.1, 4.696], [3.055, 7.284, 8.289], [5.071, 8.384, 9.554], [6.661, 5.926, 1.984], [5.385, 0.577, 6.854], [1.885, 0.404, 5.848], [1.683, 8.393, 6.247], [4.085, 7.053, 2.731], [4.392, 4.022, 6.954], [1.528, 0.196, 2.933], [10.589, 9.865, 1.198], [1.001, 1.656, 8.417], [0.835, 5.906, 1.22], [0.913, 7.941, 10.07], [3.731, 2.01, 8.247], [3.033, 6.122, 5.881], [6.703, 7.946, 7.54], [6.814, 0.696, 2.419], [8.822, 4.811, 1.197], [6.858, 2.491, 0.502], [7.112, 3.577, 6.815], [9.754, 5.809, 9.86], [8.248, 5.915, 6.959], [3.455, 9.481, 4.244], [2.509, 2.562, 3.315], [2.671, 10.243, 7.771], [7.254, 3.442, 2.843], [10.598, 3.714, 2.792], [9.549, 7.891, 8.195], [4.8, 0.083, 9.391], [2.868, 1.738, 0.468], [3.211, 6.882, 0.084], [9.242, 1.861, 6.9], [9.02, 2.393, 9.719], [3.919, 10.566, 1.663], [4.24, 4.521, 4.229], [7.396, 7.142, 10.031], [8.943, 3.501, 4.882]], "Si": [[8.141, 2.699, 5.996], [3.729, 3.574, 2.981], [6.202, 7.433, 9.06], [10.477, 3.595, 4.369], [7.828, 4.927, 2.563], [9.479, 0.27, 6.553], [1.317, 0.345, 7.497], [9.541, 9.271, 4.358], [6.798, 10.041, 3.124], [0.973, 9.543, 2.348], [5.155, 1.245, 8.31], [6.708, 0.25, 5.955], [3.231, 3.517, 7.999], [7.476, 2.786, 9.839], [2.171, 6.994, 6.945], [2.253, 8.284, 0.047], [0.654, 4.675, 6.781], [4.275, 5.08, 5.74], [9.547, 8.81, 1.978], [6.411, 2.257, 2.065]]}}, "run_times": ["melt and quench on the learned potential PET-MAD-S 1.6 (with VASP's single points, to correct its pressure), 6 runs (100 to 105 atoms): 4,700 to 5,050 s each on 4 vCPUs (AMD EPYC).", "r²SCAN+rVV10 relaxation in VASP, 6 runs (100 to 105 atoms): 164 to 371 s each on 16 vCPUs (AMD EPYC, Intel Xeon).", "r²SCAN response to a field in VASP, 4 runs (100 to 105 atoms): 470 to 1,379 s each on 16 vCPUs (AMD EPYC, Intel Xeon).", "r²SCAN+rVV10 force constants in VASP, 4 runs (100 to 105 atoms): 327 to 709 s each on 16 vCPUs (AMD EPYC, Intel Xeon).", "r²SCAN+rVV10 elastic constants in VASP, 6 runs (100 to 105 atoms): 540 to 923 s each on 16 vCPUs (AMD EPYC, Intel Xeon).", "HSE06 levels in VASP, 4 runs (100 to 105 atoms): 92 to 145 s each on 16 vCPUs (AMD EPYC, Intel Xeon).", "r²SCAN optical spectrum in VASP, 4 runs (100 to 105 atoms): 357 to 500 s each on 16 vCPUs (AMD EPYC, Intel Xeon)."]}